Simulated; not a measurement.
{"formula": "YbNi4Au", "space_group": "F-43m", "property": "magnetic moments under pressure", "method": {"name": "r²SCAN, from cells of slightly less and more volume with the shape and atoms relaxed, at 0 K", "program": "dft", "known_error": "In our tests of r²SCAN on three strongly magnetic metals, the net moment's fall with pressure was within 12% of the measured one in two of them, but three times too small in YFe₂, and in 29 crystals whose d ln m/d ln V was 1 or more, another meta-GGA found no magnetic order in half, and typically differed by a factor of two in the rest."}, "notes": ["The values leave out spin–orbit coupling.", "The remaining notes are on the crystal's structure and ground state.", "r²SCAN binds trivalent Yb too weakly, by about 0.6 eV for each Yb atom beyond its usual error, and divalent YbCl₂ by 0.4, in our tests against measurement. It also puts Yb's filled 4f levels too high, which narrows the gap of a compound of divalent Yb or closes it.", "r²SCAN can give a metal moments that are too large, or that the real one lacks, and can choose the wrong order."], "caution": "Some of these results are doubtful; see the notes after them.", "structure": {"cell": {"a": 6.89}, "sites": [["Yb", "4a", 0, 0, 0], ["Ni", "16e", 0.6244, 0.6244, 0.6244], ["Au", "4c", 0.25, 0.25, 0.25]], "relaxed_in": "r²SCAN", "starting_structure": "a calculated one from the Materials Project"}, "values": {"log_moment_slope_with_log_volume": 0.92, "hydrostatic_bulk_modulus_GPa": 154}, "ground_state": {"method": "r²SCAN", "program": "dft", "energy_above_hull_meV_per_atom": 67, "magnetic_order": "ferromagnetic", "kind_of_order_is_decided_in_this_method": false}, "notes_on_the_results": {"notes": ["With 2% less and more volume (steps of 0.02 in ln V), and the shape and atoms relaxed, in the same magnetic order, the pressure changes by +3.25 and −2.93 GPa, which is a bulk modulus of 154 GPa.", "The integral of the spin density's size, which is 0.47 μB per atom, changes by −1.79% when squeezed and by +1.91% when stretched, so d ln m/d ln V is 0.92. The net moment changes by −0.030 and +0.034 μB per formula unit.", "Its elastic constants didn't settle whether the structure is mechanically stable, and these results are for it with its symmetry kept.", "The remaining notes are on the crystal's structure and ground state.", "The magnetic order is undecided, since the lowest states are too close to rank with confidence.", "Spin–orbit coupling takes the ground state's density of states at the Fermi level from 1.56 to 1.98 per eV per atom. So large a change may come from a sharp peak, and is then unreliable."]}, "run_times": {"this_property": ["r²SCAN relaxation in a fixed cell, 3 runs (6 atoms, 10×10×10 k-mesh, spin-polarised): from 33 s (1 step) to 56 s (3 steps) on 16 vCPUs (AMD EPYC), summing to 2.3 min."]}}